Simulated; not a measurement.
{"formula": "KCrP2S7", "space_group": "C2", "property": "surface energy and band edges", "of": {"face": "(0 0 1)", "termination": "half a plane of K, with S at 1.41 Å beneath it as cut"}, "method": {"name": "r²SCAN on a slab, with HSE06 for the band edges that are marked so", "program": "dft", "known_error": "Magnets with a gap are untested, and on ten faces of other crystals ionisation energies were on average 0.8 eV too low in r²SCAN and 0.4 eV off in HSE06, and up to 1.7 and 1.1 too low."}, "notes": ["The slab was started in the crystal's magnetic order, and no other was tried at the face.", "The moments are sizes, for each element's outermost atoms, however deep those lie. Each is within a sphere whose radius is about 0.4 of its atom's shortest bond, so a change in that bond at the face changes the value by that alone.", "The cut leaves half of one plane on each side, and a face that ends in a whole plane can have very different values.", "The cut breaks 12.0 K–S (3.37 to 4.01 Å) bonds per nm², for the two new faces together.", "The slab's atoms weren't shaken in DFT, so any distortion that orders the orbitals at the face may have been missed. In our tests with a U on six faces whose ions have a choice of orbitals, shaking lowered two surface energies, by 12 and 23%.", "The slab is bare and stoichiometric. A learned potential (PET-OMat) chose its cut and starting positions, from which r²SCAN relaxed it, with its middle held. A reconstruction may have been missed.", "The remaining notes are on the crystal's structure and ground state.", "r²SCAN can choose the wrong magnetic order, or give one to a crystal that really has none."], "caution": "Some of these results are doubtful; see the notes after them.", "values": {"surface_energy_J_per_m2": 0.12, "ionisation_energy_eV": 5.18, "electron_affinity_eV": 3.05, "ionisation_energy_hse06_eV": 5.75, "electron_affinity_hse06_eV": 2.7, "gap_at_face_eV": 2.13, "tensile_surface_stress_averaged_over_directions_N_per_m": 0.0, "outer_atoms_move_out_from_slab_middle_A": {"K": -0.65}, "moment_within_spheres_of_topmost_atoms_μB": {"Cr": 2.73}, "their_moment_within_spheres_in_the_crystal_μB": {"Cr": 2.72}}, "structure": {"cell": {"a": 8.581, "b": 9.698, "c": 6.406, "beta": 97.12}, "sites": [["K", "2a", 0, 0, 0], ["Cr", "2b", 0, 0.3949, 0.5], ["P", "4c", 0.2028, 0.7406, 0.5777], ["S", "2b", 0, 0.8685, 0.5], ["S", "4c", 0.1476, 0.5666, 0.7236], ["S", "4c", 0.1629, 0.3664, 0.2215], ["S", "4c", 0.1794, 0.2249, 0.6754]], "relaxed_in": "r²SCAN", "starting_structure": "a measured one from the Crystallography Open Database", "slab": {"atoms": 66, "thickness_A": 19.1, "surface_cell": {"a": 8.58, "b": 9.7, "gamma": 90.0}}}, "ground_state": {"method": "r²SCAN", "program": "dft", "energy_above_hull_meV_per_atom": 0, "magnetic_order": "antiferromagnetic"}, "notes_on_the_results": {"notes": ["The face is weakly bound and r²SCAN lacks long-range dispersion forces, so its surface energy may be too low.", "The remaining notes are on the crystal's structure and ground state.", "Without a U, the gap in r²SCAN of a compound with moments on an open d shell can be several times too narrow."]}, "run_times": {"this_property": ["The learned potential PET-OMat, first guess at the structure, which DFT may not use (22 atoms): 9 s on 4 vCPUs (AMD EPYC).", "The learned potential PET-OMat, screening and relaxations of candidate slabs, 3 runs (at most 96 atoms): from 2.0 min (1 face) to 9.1 min (14 faces) on 16 vCPUs, summing to 14 min.", "r²SCAN relaxation in a fixed cell, 8 runs (spin-polarised, cell with vacuum): from 43 s (44 atoms, 4 k-points, 5 steps) to 98 s (66 atoms, 6 k-points, 7 steps) on 16 vCPUs (AMD EPYC), summing to 10 min.", "r²SCAN single point, 13 runs (spin-polarised): from 10 s (22 atoms, 36 k-points) to 82 s (66 atoms, 12 k-points, cell with vacuum) on 16 vCPUs (AMD EPYC), summing to 9.1 min.", "r²SCAN single point with band energies, 4 runs (66 atoms, spin-polarised, cell with vacuum): from 2.6 min (12 k-points, bands at 17 k-points) to 3.4 min (6 k-points, bands at 14 k-points) on 16 vCPUs (AMD EPYC), summing to 12 min.", "r²SCAN single point with band energies (22 atoms, 16 k-points, bands at 1 k-point, spin-polarised): 20 s on 4 vCPUs (AMD EPYC).", "HSE06 single point with band energies (22 atoms, 16 k-points, bands at 1 k-point, spin-polarised): 28 s on 32 vCPUs (AMD EPYC).", "HSE06 single point, 2 runs (44 atoms, 4 k-points, spin-polarised, cell with vacuum): 2.8 to 3.0 min each on 16 vCPUs (AMD EPYC).", "Together these used 14 vCPU-hours.", "These runs were for 4 cuts of its faces together."]}}